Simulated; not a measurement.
{"formula": "LaZnPO", "space_group": "P4/nmm", "property": "Seebeck coefficient against doping and temperature", "of": {"carriers": "holes"}, "method": {"name": "Boltzmann equation at a constant relaxation time, on HSE06's bands with spin–orbit coupling, as our own script fitted them to its levels and r²SCAN's", "program": "The DFT code and BoltzTraP2 26.3.1", "known_error": "In our tests on 16 doped crystals with gaps under 1 eV in r²SCAN, it missed 66 measured coefficients by 20 μV/K in the median, and nine in ten by under 70. Our checks add no k-points between the lines that a note describes, so a value can occasionally be off by several times what they show, above all where many bands cross near an edge, as in a supercell."}, "notes": ["Each mass is that of one parabolic band with as many holes and the same conductivity or Seebeck coefficient.", "The values without an axis are for grains of all orientations side by side.", "While one sign of carrier conducts, the coefficient depends on how the relaxation time changes with energy, and not on its length. The second set of values has scattering in proportion to the density of states, which in doped crystals missed measurements by more, nearly always falling short, and sometimes had the wrong sign.", "The highest power factor is sought among the dopings of 10¹⁷ to 10²¹ per cm³ that give the coefficient the carriers' own sign, and leave the Fermi level within 0.5 eV of the gap.", "Doping only moves the Fermi level in the static crystal's bands, which is crude at 10²¹ per cm³. Phonon drag and polarons are left out, and whether the crystal can be so doped or so heated isn't calculated."], "values": {"net_doping_per_cm3": [1e+18, 1e+19, 1e+20, 1e+21], "seebeck_coefficient_microvolt_per_K": {"300 K": [537, 343, 174, 44], "600 K": [644, 446, 254, 82], "900 K": [692, 494, 298, 115]}, "seebeck_coefficient_with_scattering_by_density_of_states_microvolt_per_K": {"300 K": [428, 239, 103, 36], "600 K": [566, 370, 192, 61], "900 K": [631, 437, 247, 86]}, "seebeck_coefficient_by_axis_microvolt_per_K": {"a": {"300 K": [539, 346, 176, 45], "600 K": [646, 449, 256, 83], "900 K": [693, 496, 299, 114]}, "c": {"300 K": [511, 317, 142, 18], "600 K": [602, 404, 212, 76], "900 K": [663, 466, 273, 131]}}, "conductivity_over_relaxation_time_1e18_per_ohm_m_s": {"300 K": [0.045, 0.45, 4.4, 39], "600 K": [0.042, 0.42, 4.2, 37], "900 K": [0.039, 0.39, 3.9, 35]}, "conductivity_over_relaxation_time_by_axis_1e18_per_ohm_m_s": {"a": {"300 K": [0.063, 0.62, 6.1, 57], "600 K": [0.06, 0.6, 5.9, 54], "900 K": [0.056, 0.56, 5.6, 50]}, "c": {"300 K": [0.0099, 0.098, 0.86, 3.5], "600 K": [0.007, 0.069, 0.63, 3.6], "900 K": [0.0055, 0.054, 0.52, 3.8]}}, "undoped_seebeck_coefficient_microvolt_per_K": {"900 K": -295}, "undoped_seebeck_coefficient_with_scattering_by_density_of_states_microvolt_per_K": {"900 K": -755}, "undoped_seebeck_coefficient_by_axis_microvolt_per_K": {"a": {"900 K": -278}, "c": {"900 K": -513}}, "undoped_conductivity_over_relaxation_time_1e18_per_ohm_m_s": {"900 K": 0.0012}, "undoped_conductivity_over_relaxation_time_by_axis_1e18_per_ohm_m_s": {"a": {"900 K": 0.0017}, "c": {"900 K": 0.00027}}, "undoped_carriers_of_each_sign_per_cm3": {"900 K": 9400000000000000.0}, "fermi_level_below_the_valence_band_top_eV": {"300 K": [-0.08, -0.02, 0.06, 0.23], "600 K": [-0.24, -0.12, 0.01, 0.22], "900 K": [-0.42, -0.24, -0.05, 0.2]}, "conductivity_mass_in_electron_masses": {"300 K": [0.63, 0.63, 0.64, 0.72], "600 K": [0.67, 0.67, 0.68, 0.76], "900 K": [0.72, 0.72, 0.72, 0.81]}, "seebeck_mass_in_electron_masses": {"300 K": [1.4, 1.4, 1.6, 1.5], "600 K": [1.6, 1.6, 1.6, 1.4], "900 K": [1.6, 1.6, 1.6, 1.4]}, "highest_power_factor_over_relaxation_time_1e10_W_per_m_K2_s": {"300 K": 15, "600 K": 35, "900 K": 52}, "doping_at_that_power_factor_per_cm3": {"300 K": 2e+20, "600 K": 4e+20, "900 K": 5e+20}, "seebeck_coefficient_at_that_power_factor_microvolt_per_K": {"300 K": 122, "600 K": 156, "900 K": 167}, "gap_of_these_bands_eV": 1.4}, "structure": {"origin_choice": 2, "cell": {"a": 4.028, "c": 8.94}, "sites": [["La", "2c", 0.25, 0.25, 0.3608], ["Zn", "2a", 0.75, 0.25, 0], ["P", "2c", 0.25, 0.25, 0.8388], ["O", "2b", 0.75, 0.25, 0.5]], "relaxed_in": "r²SCAN", "starting_structure": "a calculated one from the Materials Project"}, "ground_state": {"method": "r²SCAN", "program": "dft", "energy_above_hull_meV_per_atom": 0, "magnetic_order": "none"}, "notes_on_the_results": {"notes": ["The bands are r²SCAN's, corrected by a fit to HSE06's own levels at 42 k-points. Near the edges the fit misses a point that is left out of it by about 3 meV, on average.", "The bands have a gap of 1.40 eV, against a gap of 0.88 eV in r²SCAN with spin–orbit coupling. HSE06 places f bands only roughly, so these results would be unreliable if the narrow f bands of La lay near a band edge, which this calculation doesn't tell.", "Within 0.3 eV of their top, the valence bands have maxima at Γ (one valley) and at Γ (one valley, 0.07 eV lower).", "The sums count the calculated bands' states within 1.2 eV of the band edges, with BoltzTraP2's limit on the Fermi function's argument (fd._FD_XMAX) set to 60. For the second set, our script finds the mean squared velocity at each energy in bins of 0.005 meV, on up to eight randomly shifted k-meshes.", "BoltzTraP2 interpolated the bands from 337 k-points that symmetry leaves distinct, and misses further points near the edges by about 1 meV. The crystal's lattice planes lie up to 8.9 Å apart, so each k-point near a band edge was put on a line of 12 across the zone, at right angles to those planes. As a check, the sums were repeated with lines of half as many, and with a Fourier series that is smoother from one line to the next, each time with other random shifts. That changes the given tables of Seebeck coefficients and conductivities by 1% or less, with a coefficient's size taken as at least 86 μV/K and at most 500.", "The undoped values hang on the gap, and the coefficient above all on the assumption that electrons and holes have the same relaxation time. At 900 K they hold only for a perfect crystal, since a real one's defects can outnumber so few carriers. At 300 and 600 K so few carriers cross the gap that they aren't given.", "The remaining notes are on the crystal's structure and ground state.", "At its size, the gap in r²SCAN is typically 20 to 40% too narrow, by our tests, and can be under half the real one."]}, "run_times": {"this_property": ["r²SCAN+SOC single point with band energies, 4 runs (8 atoms, 128 k-points): from 11 s (bands at 40 k-points) to 49 s (bands at 182 k-points) on 16 vCPUs, summing to 92 s.", "r²SCAN+SOC single point with band energies, 2 runs (8 atoms, 128 k-points): 15 s (bands at 6 k-points) and 17 s (bands at 12 k-points) on 4 vCPUs (AMD EPYC).", "Gaussian-process model of a hybrid's correction to the bands, 3 runs: 1 s each on 4 vCPUs (Intel Xeon), summing to 3 s.", "HSE06+SOC single point with band energies, 2 runs (8 atoms, 75 k-points, light settings): 76 s (bands at 12 k-points) and 88 s (bands at 18 k-points) on 16 vCPUs (AMD EPYC).", "BoltzTraP2, band interpolation and Boltzmann transport, 3 runs (8 atoms, 6 bands): from 12 s to 17 s (both of those: 337 irreducible k-points) on 4 vCPUs (Intel Xeon), summing to 45 s.", "BoltzTraP2, band interpolation and search for valleys (8 atoms, 6 bands, 161 irreducible k-points): 7 s on 4 vCPUs (Intel Xeon).", "Together these used 74 vCPU-minutes."]}}